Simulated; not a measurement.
{"defect": "interstitial O", "place": "3.0 Å into the amorphous HfO₂ from interface 2, amorphous In₂O₃ over amorphous HfO₂", "stack": "amorphous HfO₂ on amorphous In₂O₃", "series": ["interstitial O in a stack of amorphous HfO₂ on amorphous In₂O₃, by its depth at interface 2, amorphous In₂O₃ over amorphous HfO₂"], "model": "The clean cell has 250 atoms and is 11.0 × 11.0 Å in the plane. It repeats 14 Å of amorphous In₂O₃ and 12 Å of amorphous HfO₂, with no vacuum. The periodic stack has 14 Å of amorphous In₂O₃ and 12 Å of amorphous HfO₂, with two abrupt interfaces and no hydrogen. Both glasses were melted and quenched together, with walls to keep their cations from mixing, on the learned potential NEP89, and then annealed on the learned potential PET-MAD, while a restraint kept the layers from polarising along the normal. This one was chosen from 8 that r²SCAN relaxed, by their energies, gaps, built-in fields and odd coordinations. r²SCAN aged it by keeping whichever of 420 local disturbances lowered it without ordering the glass further, and relaxed its atoms and its period at a fixed area. It is one model of many possible local structures.", "method": "Plane-wave PAW DFT in our DFT code, with waves that fade out about a cutoff of 510 eV and end at 561, the one k-point (¼, ¼, ¼) and 0.01 eV of Gaussian smearing. The meta-GGA r²SCAN and the screened hybrid HSE06 each relaxed all the atoms, at a fixed lattice. The learned potential PET-MAD, which knows no charge, relaxed 76 starts near this site and proposed 32 forms. Rough neutral single points, and then the relaxed states' orbitals, suggested which charges could be stable with the Fermi level between about -0.2 and 3.6 eV on HSE06's scale below. No charge past ±4 was tried, nor past ±2 in a cell that differs from the clean one only by an O atom or an added H. r²SCAN relaxed the likeliest forms, and some that were built by rule, with the charge 0, −1 or −2. In each charge that it held, it also relaxed any new form among the lowest two that another learned potential found from those forms and 32 or more distortions. That search had two rounds, whose starts and forms are counted together, repeats included. The second had more and other distortions, and handed up to twice as many forms to r²SCAN. HSE06 relaxed the lowest of them and further starts, with the charge 0, −1 or −2. Each charge's lowest state was then solved again, in every functional, with a free spin and a search for lower electronic states. A charge counts only if it stays at the defect. Its periodic images are removed by this study's own solution of Komsa and Pasquarello's model, with a Gaussian charge and a fitted dipole between layers of calculated permittivity, lined up at the far atoms. As a check, HSE06 relaxed each state again in a cell of twice the area, without that search. A layer's band edges are calculated apart, in the same functional on a k-mesh, and lined up by the potential at its inner atoms. They are the bulk material's, and lack a thin layer's confinement, though a monolayer's are those of the lone sheet. A crystal's have r²SCAN's shift from spin–orbit coupling, which nothing else has, and a glass's lie in the tails of its bands. No energy has vibrations or temperature.", "known_errors": "Against 10 measured levels of dangling bonds at Si and SiC under SiO₂, HSE06 was 0.58 eV off on average (28% of the gap). That failed our check, as it did no better between like cases than predicting no change. On Si its +1/0 levels were on average 0.31 eV too low (28%), and its 0/−1 levels 0.13 eV too high (12%). On SiC those of a C adatom over a second-layer C, which may not be the measured centre, were 2.01 eV too high (62%). Against 46 measured levels of main-group defects in bulk crystals, placed in the middle of such stacks' channels, HSE06 gave a value for 43, and was 0.13 eV off on average (7% of the gap). That missed our marks, but beat predicting no change between like cases. Against 24 measured levels of transition metals placed likewise, HSE06 was 0.18 eV off on average (13% of the gap). That passed our check. Against 9 measured levels in insulators, which are less surely assigned, HSE06 gave a value for 7, and was 0.54 eV off on average (8% of the insulator's calculated gap), mostly too low. That missed our marks, but beat predicting no change between like cases. Against 36 measured valence offsets at insulators, HSE06 was 0.73 eV off on average (36% of their size), mostly too low. That missed our marks, but beat predicting no change between like cases. HSE06's isotropic hyperfine couplings were a median of 22% from 9 measured ones. That missed our marks, but beat predicting no change between like cases. A 4×4 k-mesh moved r²SCAN's formation energies of seven defects by up to 0.03 eV (about 1%) in a stack on Si that is 12 Å wide, and a Si vacancy's by 0.18 eV (about 5%) in one of 11 Å. The search for forms had one round unless the method says two, and it can miss a lower one, above all in a glass. After one round, a harder search put some charge over 0.1 eV lower in r²SCAN in 18 of 70 random defects, by 0.55 eV on average (19% of those formation energies) and up to 1.3. After two, a third round did so in 8 of 50 others, by 0.47 eV on average (23% of those formation energies) and up to 1.0. A state with fewer than two unpaired electrons had our DFT code's light search for lower electronic states, and its standard one lowered none of 180 such states. In 139 defects, VASP's r²SCAN levels on the same structures differed by 0.02 eV on average (0.8% of the first layer's HSE06 gap).", "notes": ["In charge −2 the atoms ended in different forms in HSE06 and r²SCAN, so part of their difference is one of structure.", "The defect may have further levels in its own layer's wider gap, since a charge whose orbital lies in the bands of amorphous In₂O₃ can't be kept on it here.", "At a level outside the gap of amorphous In₂O₃, one of the two charges would in time give its carrier to those bands. It stays at the defect here, since this thin cell's gap is wider or its own atoms hold it.", "In the cell of twice the area, the stack rearranged far from the defect in charge 0 and −1, so that gives no check."], "conventions": "Edges, levels and orbitals count from each functional's own valence edge of amorphous In₂O₃, where that layer comes nearest to the defect. A formation energy has the Fermi level there, and exchanges atoms with O₂ molecules. Atoms keep their numbers in the clean stack. The near atoms' places count from the defect's centre, with z across the layers. Each is at its periodic image nearest that, so a bond may cross the cell's edge. An IAO charge is an atom's charge in our DFT code's intrinsic atomic orbitals. A distortion includes any shift of whole layers against each other, which so small a cell can exaggerate.", "band_edges_eV": {"HSE06": {"amorphous In₂O₃": {"valence": 0.0, "conduction": 2.04}, "amorphous HfO₂": {"valence": -0.02, "conduction": 5.53}}, "HISS": {"amorphous In₂O₃": {"valence": 0.0, "conduction": 2.96}, "amorphous HfO₂": {"valence": -0.04, "conduction": 6.31}}, "TASK": {"amorphous In₂O₃": {"valence": 0.0, "conduction": 2.02}, "amorphous HfO₂": {"valence": -0.01, "conduction": 5.3}}, "r²SCAN": {"amorphous In₂O₃": {"valence": 0.0, "conduction": 1.12}, "amorphous HfO₂": {"valence": 0.02, "conduction": 4.46}}}, "lowest held charges as the Fermi level rises through the gap of amorphous In₂O₃": {"HSE06": ["0", "−2"], "HISS": ["0", "−2"], "TASK": ["0", "−2"], "r²SCAN": ["0", "−2"]}, "charge_transition_levels": [{"charges": "0/−1", "eV": {"HSE06": 2.21, "HISS": 2.76, "TASK": 1.32, "r²SCAN": 1.24}, "against amorphous In₂O₃": {"over the conduction edge": ["HSE06", "r²SCAN"], "in the gap": ["HISS", "TASK"]}, "in_HSE06": {"both_charges_can_be_the_lowest": false, "note": "The two charges differ in their bonds, so the distortion and any relaxation energy include that rebonding, which may have a barrier.", "from the edges of amorphous In₂O₃, eV": {"over_valence": 2.21, "under_conduction": -0.17}, "from the edges of amorphous HfO₂, eV": {"over_valence": 2.23, "under_conduction": 3.33}}}, {"charges": "0/−2", "eV": {"HSE06": 1.79, "HISS": 2.22, "TASK": 1.11, "r²SCAN": 1.07}, "against amorphous In₂O₃": {"in the gap": ["HSE06", "HISS", "TASK", "r²SCAN"]}, "in_HSE06": {"both_charges_can_be_the_lowest": true, "mass_weighted_distortion_angstrom_root_u": 16.7, "note": "The two charges differ in their bonds, so the distortion and any relaxation energy include that rebonding, which may have a barrier.", "note_on_the_distortion": "Its largest move is O225's, about 12 Å from the defect, and may be a rearrangement of the stack's own. The atoms within 5 Å of the defect give 9.9 Å√u.", "from the edges of amorphous In₂O₃, eV": {"over_valence": 1.79, "under_conduction": 0.25}, "from the edges of amorphous HfO₂, eV": {"over_valence": 1.81, "under_conduction": 3.75}}}, {"charges": "−1/−2", "eV": {"HSE06": 1.37, "HISS": 1.68, "TASK": 0.91, "r²SCAN": 0.89}, "against amorphous In₂O₃": {"in the gap": ["HSE06", "HISS", "TASK", "r²SCAN"]}, "in_HSE06": {"both_charges_can_be_the_lowest": false, "note": "The two charges differ in their bonds, so the distortion and any relaxation energy include that rebonding, which may have a barrier.", "from the edges of amorphous In₂O₃, eV": {"over_valence": 1.37, "under_conduction": 0.67}, "from the edges of amorphous HfO₂, eV": {"over_valence": 1.39, "under_conduction": 4.17}, "at the fixed atoms of charge −1": {"vertical_level_eV": 3.15, "relaxation_energy_eV": 1.78}}}], "U = E(q+1) + E(q−1) − 2E(q), in eV, by q": {"−1": {"TASK": -0.41, "r²SCAN": -0.35}}, "charge_states": [{"charge": "0", "formation_energy_eV": {"HSE06": 0.71, "HISS": 0.57, "r²SCAN": 0.53}, "in_HSE06": {"net_spin_moment_mu_B": 0, "atoms": [{"atom": "O251", "bonds_angstrom": {"O181": 1.441, "Hf151": 2.194, "Hf157": 2.228, "Hf137": 2.635}, "bond_angles_degrees": [73.3, 83.8, 95.2, 113.9, 146.5, 167.6], "iao_charge": -0.44}, {"atom": "O129", "bonds_angstrom": {"Hf169": 2.026, "Hf166": 2.121, "Hf131": 2.179}, "bond_angles_degrees": [104.7, 105.2, 115.4], "iao_charge": -0.77, "iao_charge_in_the_clean_stack": -0.78}, {"atom": "Hf147", "bonds_angstrom": {"O190": 2.008, "O203": 2.083, "O174": 2.121, "O201": 2.167, "O102": 2.203, "O185": 2.214}, "iao_charge": 1.65, "iao_charge_in_the_clean_stack": 1.64}, {"atom": "Hf157", "bonds_angstrom": {"O178": 2.005, "O119": 2.045, "O229": 2.1, "O187": 2.131, "O105": 2.177, "O251": 2.228, "O230": 2.288}, "iao_charge": 1.5, "iao_charge_in_the_clean_stack": 1.53}, {"atom": "O181", "bonds_angstrom": {"O251": 1.441, "Hf158": 2.245, "Hf151": 2.253, "Hf159": 2.317}, "bond_angles_degrees": [68.9, 102.5, 106.7, 106.7, 120.6, 141.7], "iao_charge": -0.41}], "new_bonds_angstrom": {"In6–O195": 2.31, "Hf137–O251": 2.63, "Hf138–O215": 2.69, "Hf151–O251": 2.19, "Hf157–O251": 2.23, "Hf162–O219": 2.61, "O181–O251": 1.44}, "broken_bonds_angstrom": {"O129–Hf147": 2.92, "Hf157–O181": 3.1}, "largest_move_of_a_host_atom_angstrom": {"within 5 Å": 0.53, "beyond": 0.52}, "included_correction_for_periodic_images_eV": 0.0, "near_atoms_angstrom": {"O251": [0.0, 0.0, 0.0], "O181": [0.37, -1.21, 0.69], "Hf151": [0.76, 0.6, 1.97], "Hf157": [-1.15, -0.34, -1.87], "O105": [-1.32, 1.74, -1.27], "O195": [1.76, 1.79, 0.51], "Hf137": [2.16, -1.25], "O178": [-2.27, -1.29, -0.5], "O192": [-1.19, -0.22, 2.39], "O229": [0.54, 0.59, -2.69], "O230": [0.43, -1.98, -2.1], "Hf159": [-1.68, -2.06, 1.34], "O247": [2.64, -1.22, -0.82], "Hf158": [1.44, -2.86, -0.4], "O72": [2.7, -0.09, 1.86], "O103": [-0.2, 3.47, 0.01], "O175": [-0.53, -3.47, 0.35], "O187": [-3.02, 0.47, -2.51], "O119": [-1.73, -1.53, -3.44], "Hf169": [3.28, -3.68, -4.39], "Hf166": [1.5, -2.18, -6.72], "Hf131": [4.37, -0.6, -5.8], "O129": [3.48, -2.57, -6.07], "O201": [2.65, 5.22, -7.05], "O174": [2.15, -3.09, -8.44], "O190": [5.42, -3.51, -7.55], "Hf147": [3.79, -4.43, -8.3], "O203": [5.19, 5.07, -8.68], "O185": [4.53, -3.31, -10.06], "O102": [2.88, 5.43, -9.94]}}, "higher_forms_without_the_electronic_search": {"r²SCAN": [{"eV_higher": 0.6, "net_spin_moment_mu_B": 0, "new_bonds_angstrom": {"Hf151–O251": 2.26, "Hf152–O181": 2.29, "Hf157–O251": 2.21, "Hf158–O251": 2.28, "Hf159–O251": 2.34, "Hf168–O228": 2.78, "O181–O228": 1.49}, "broken_bonds_angstrom": {"In33–O184": 2.88, "Hf151–O181": 3.11, "Hf157–O181": 4.82, "Hf159–O181": 3.27}}, {"eV_higher": 0.69, "net_spin_moment_mu_B": 0, "new_bonds_angstrom": {"In40–O251": 2.4, "Hf135–O251": 2.11, "Hf148–O251": 2.15, "O199–O251": 1.5}, "broken_bonds_angstrom": {"Hf148–O199": 3.04}}, {"eV_higher": 0.77, "net_spin_moment_mu_B": 0, "new_bonds_angstrom": {"O105–O251": 1.47, "Hf157–O251": 2.19, "Hf162–O219": 2.54}}, {"eV_higher": 0.81, "net_spin_moment_mu_B": 0, "new_bonds_angstrom": {"In40–O176": 2.33, "Hf138–O227": 2.55, "Hf148–O251": 2.31, "Hf151–O251": 2.15, "Hf162–O219": 2.45, "O192–O251": 1.49}, "broken_bonds_angstrom": {"In10–O176": 2.69, "Hf157–O181": 3.17}}, {"eV_higher": 0.85, "net_spin_moment_mu_B": 0, "new_bonds_angstrom": {"O105–O251": 1.47, "Hf148–O251": 2.29, "Hf157–O251": 2.26, "Hf162–O219": 2.58}}, {"eV_higher": 0.99, "net_spin_moment_mu_B": 0, "new_bonds_angstrom": {"Hf137–O251": 2.14, "Hf138–O215": 2.58, "Hf151–O251": 2.16, "Hf157–O251": 2.65, "Hf162–O172": 2.28, "Hf162–O219": 2.18, "O195–O251": 1.51}, "broken_bonds_angstrom": {"In33–O184": 2.92, "Hf157–O181": 3.7, "Hf162–O187": 3.02}}, {"eV_higher": 1.2, "net_spin_moment_mu_B": 0, "new_bonds_angstrom": {"In40–O176": 2.39, "In40–O251": 2.24, "Hf151–O251": 2.15, "O192–O251": 1.47}, "broken_bonds_angstrom": {"In10–O176": 2.66, "In33–O184": 2.83, "In40–O179": 2.52, "In40–O192": 2.94}}]}}, {"charge": "−1", "formation_energy_eV": {"HSE06": 2.92, "HISS": 3.33, "r²SCAN": 1.77}, "in_HSE06": {"net_spin_moment_mu_B": 1, "atoms": [{"atom": "O251", "bonds_angstrom": {"Hf151": 2.126, "Hf157": 2.148, "Hf137": 2.258}, "bond_angles_degrees": [91.3, 102.8, 165.9], "iao_charge": -0.65}, {"atom": "O181", "bonds_angstrom": {"Hf151": 2.125, "Hf158": 2.147, "Hf159": 2.232}, "bond_angles_degrees": [108.3, 108.4, 143.0], "iao_charge": -0.57}, {"atom": "In2", "bonds_angstrom": {"O54": 2.107, "O67": 2.109, "O223": 2.127, "O73": 2.302, "O216": 2.324, "O122": 2.325}, "iao_charge": 1.25, "iao_charge_in_the_clean_stack": 1.25}, {"atom": "O79", "bonds_angstrom": {"In8": 2.109, "In48": 2.145, "In4": 2.197}, "bond_angles_degrees": [102.9, 106.8, 118.9], "iao_charge": -0.81, "iao_charge_in_the_clean_stack": -0.79}, {"atom": "O129", "bonds_angstrom": {"Hf169": 2.022, "Hf166": 2.124, "Hf131": 2.159}, "bond_angles_degrees": [104.8, 105.5, 115.3], "iao_charge": -0.77, "iao_charge_in_the_clean_stack": -0.78}, {"atom": "Hf147", "bonds_angstrom": {"O190": 2.006, "O203": 2.081, "O174": 2.124, "O201": 2.152, "O102": 2.208, "O185": 2.217}, "iao_charge": 1.65, "iao_charge_in_the_clean_stack": 1.64}, {"atom": "Hf137", "bonds_angstrom": {"O222": 2.008, "O195": 2.027, "O103": 2.088, "O229": 2.173, "O105": 2.218, "O251": 2.258, "O200": 2.35}, "iao_charge": 1.55, "iao_charge_in_the_clean_stack": 1.54}, {"atom": "O193", "bonds_angstrom": {"Hf150": 2.026, "Hf161": 2.074, "Hf162": 2.165}, "bond_angles_degrees": [103.6, 112.0, 137.4], "iao_charge": -0.76, "iao_charge_in_the_clean_stack": -0.82}], "new_bonds_angstrom": {"In2–O216": 2.32, "In6–O195": 2.22, "Hf137–O251": 2.26, "Hf138–O215": 2.5, "Hf151–O251": 2.13, "Hf157–O251": 2.15, "Hf162–O219": 2.42}, "broken_bonds_angstrom": {"In2–O79": 2.78, "O129–Hf147": 2.97, "Hf137–O193": 3.04, "Hf157–O181": 3.44}, "largest_move_of_a_host_atom_angstrom": {"beyond": 0.54}, "hirshfeld_spins": {"O181": 0.5, "O251": 0.4}, "hyperfine_couplings_MHz": [{"atom": "O181", "isotope": "O-17", "isotropic": -68.2, "principal_values": [-246.3, 20.6, 21.0]}, {"atom": "O251", "isotope": "O-17", "isotropic": -84.7, "principal_values": [-226.3, -14.5, -13.3]}, {"atom": "O105", "isotope": "O-17", "isotropic": -15.5, "principal_values": [-26.8, -9.9, -9.9]}, {"atom": "O228", "isotope": "O-17", "isotropic": -9.3, "principal_values": [-19.2, -4.5, -4.2]}], "localised_orbitals": [{"eV": 3.02, "spin": "down", "filling": 0.0, "share_on_the_near_atoms": 0.86, "largest_shares": {"O181": 0.43, "O251": 0.34}}], "included_correction_for_periodic_images_eV": 0.04, "near_atoms_angstrom": {"O251": [-0.1, 0.37, -0.07], "O181": [0.47, -1.39, 0.94], "Hf151": [0.76, 0.51, 1.87], "Hf157": [-1.17, -0.21, -1.84], "Hf137": [0.83, 2.13, -1.15], "O178": [-2.25, -1.25, -0.51], "O195": [1.85, 1.81, 0.57], "O192": [-1.22, -0.21, 2.4], "O105": [-1.37, 1.93, -1.39], "O230": [0.42, -1.91, -2.07], "O229": [0.53, 0.66, -2.72], "Hf159": [-1.63, -2.04, 1.31], "O247": [2.64, -1.2, -0.81], "Hf158": [1.41, -2.82, -0.36], "O72": [2.74, -0.1, 1.87], "O103": [-0.19, 3.45, 0.11], "O175": [-0.58, -3.49, 0.29], "O200": [2.88, 1.18, -1.77], "O222": [1.65, 3.78, -1.93], "Hf162": [-2.64, 2.68, -2.86], "O193": [-0.69, 3.41, -3.45], "Hf161": [0.49, 5.08, -3.09], "Hf150": [-0.48, 2.73, -5.35], "Hf169": [3.28, -3.67, -4.38], "O216": [1.53, 3.31, 6.19], "Hf166": [1.49, -2.19, -6.7], "Hf131": [4.36, -0.61, -5.76], "O54": [1.57, 0.65, 7.11], "O129": [3.48, -2.56, -6.05], "In2": [1.49, 2.38, 8.31], "O122": [3.75, 2.13, 7.83], "O201": [2.67, 5.2, -7.07], "O73": [-0.34, 3.77, 8.39], "O174": [2.18, -3.1, -8.44], "O223": [-0.01, 1.15, 9.19], "O67": [2.53, 4.18, 8.63], "O190": [5.41, -3.52, -7.54], "Hf147": [3.81, -4.45, -8.31], "O79": [3.07, 1.75, 10.52], "In48": [4.08, 3.54, 9.88], "O203": [5.21, 5.06, -8.72], "In4": [4.67, 0.25, 10.51], "O185": [4.54, -3.33, -10.07], "O102": [2.89, 5.42, -9.97], "In8": [2.11, 2.21, 12.34]}}}, {"charge": "−2", "formation_energy_eV": {"HSE06": 4.28, "HISS": 5.0, "r²SCAN": 2.67}, "in_HSE06": {"net_spin_moment_mu_B": 0, "atoms": [{"atom": "O251", "bonds_angstrom": {"Hf151": 2.068, "Hf157": 2.083, "Hf137": 2.093}, "bond_angles_degrees": [95.0, 107.5, 155.9], "iao_charge": -0.78}, {"atom": "In2", "bonds_angstrom": {"O54": 2.1, "O67": 2.117, "O223": 2.143, "O216": 2.229, "O73": 2.249, "O122": 2.387}, "iao_charge": 1.25, "iao_charge_in_the_clean_stack": 1.25}, {"atom": "O79", "bonds_angstrom": {"In8": 2.081, "In48": 2.118, "In4": 2.147}, "bond_angles_degrees": [99.5, 104.1, 128.1], "iao_charge": -0.82, "iao_charge_in_the_clean_stack": -0.79}, {"atom": "In8", "bonds_angstrom": {"O79": 2.081, "O57": 2.082, "O112": 2.146, "O64": 2.311, "O96": 2.339}, "iao_charge": 1.23, "iao_charge_in_the_clean_stack": 1.21}, {"atom": "O115", "bonds_angstrom": {"In18": 2.181, "In7": 2.199, "In1": 2.216}, "bond_angles_degrees": [95.8, 110.8, 134.9], "iao_charge": -0.82, "iao_charge_in_the_clean_stack": -0.81}, {"atom": "O239", "bonds_angstrom": {"In11": 2.057, "In44": 2.134, "In5": 2.135}, "bond_angles_degrees": [95.8, 118.9, 124.2], "iao_charge": -0.85, "iao_charge_in_the_clean_stack": -0.82}, {"atom": "In24", "bonds_angstrom": {"O107": 2.067, "O202": 2.08, "O84": 2.171, "O68": 2.19, "O61": 2.405}, "iao_charge": 1.21, "iao_charge_in_the_clean_stack": 1.22}, {"atom": "O174", "bonds_angstrom": {"Hf166": 2.127, "Hf147": 2.175, "In13": 2.288}, "bond_angles_degrees": [93.5, 112.7, 122.1], "iao_charge": -0.83, "iao_charge_in_the_clean_stack": -0.8}], "new_bonds_angstrom": {"In2–O216": 2.23, "In6–O195": 2.19, "In8–O64": 2.31, "In13–O174": 2.29, "In17–O57": 2.42, "In35–O101": 2.39, "In38–O225": 2.37, "In48–O122": 2.35, "Hf137–O251": 2.09, "Hf138–O215": 2.3, "Hf151–O251": 2.07, "Hf157–O251": 2.08, "Hf162–O219": 2.3}, "broken_bonds_angstrom": {"In2–O79": 3.06, "In8–O115": 2.55, "In8–O239": 3.11, "In24–O174": 2.68, "In46–O225": 3.34, "O129–Hf147": 3.16, "Hf137–O193": 3.26, "Hf157–O181": 3.67}, "largest_move_of_a_host_atom_angstrom": {"within 5 Å": 1.06, "beyond": 0.71}, "localised_orbitals": [{"eV": 0.4, "spin": "both", "filling": 1.0, "share_on_the_near_atoms": 0.62, "largest_shares": {"O181": 0.29, "O251": 0.23, "O228": 0.09, "O244": 0.05}}], "included_correction_for_periodic_images_eV": 0.17, "near_atoms_angstrom": {"O251": [-0.13, 0.54, -0.14], "Hf151": [0.34, 1.73], "O181": [0.45, -1.56, 1.11], "Hf157": [-1.19, -0.09, -1.82], "Hf137": [0.83, 2.13, -1.1], "O178": [-2.22, -1.21, -0.5], "O195": [1.87, 1.78, 0.61], "O192": [-1.24, -0.2, 2.39], "O230": [0.39, -1.85, -2.04], "O229": [0.53, 0.71, -2.74], "Hf159": [-1.61, -2.05, 1.29], "O105": [-1.39, 2.08, -1.5], "O247": [2.58, -1.17, -0.78], "Hf158": [1.34, -2.78, -0.3], "O72": [2.75, -0.17, 1.86], "O103": [-0.18, 3.46, 0.15], "O175": [-0.66, -3.51, 0.2], "O216": [1.51, 3.32, 6.18], "Hf166": [1.5, -2.21, -6.67], "O54": [1.54, 0.68, 7.13], "O68": [0.27, -1.05, -8.14], "In2": [1.41, 2.46, 8.24], "O122": [3.75, 2.16, 7.87], "O73": [-0.38, 3.81, 8.36], "O174": [2.33, -3.06, -8.43], "O223": [-0.04, 1.2, 9.2], "O67": [2.52, 4.21, 8.65], "Hf147": [3.89, -4.58, -8.35], "In24": [0.48, -2.05, -10.08], "In13": [3.63, -1.59, -9.6], "O107": [-0.83, -3.66, -10.09], "O202": [0.12, -0.13, -10.79], "In11": [-0.67, 0.12, 10.86], "In18": [1.69, 1.23, -10.88], "In48": [4.11, 3.48, 9.78], "O79": [3.17, 1.8, 10.65], "In4": [4.66, 0.26, 10.53], "O84": [2.35, -2.14, -11.17], "O96": [0.54, 3.88, 11.55], "In5": [-1.13, -0.5, -12.36], "O112": [1.28, 2.93, -12.05], "O61": [0.01, -2.3, -12.43], "O239": [-0.22, 1.0, 12.66], "O64": [3.17, 4.66, 11.44], "In8": [2.38, 2.69, 12.35], "O115": [2.73, 0.48, -12.64], "In1": [4.72, 1.28, -12.08], "In7": [1.96, -1.49, 13.0], "In44": [-0.58, 3.06, 13.11], "O57": [4.08, 3.16, -12.77]}}, "change of HSE06's formation energy in a cell of twice the area, eV": -0.08, "higher_forms_without_the_electronic_search": {"r²SCAN": [{"eV_higher": 0.48, "net_spin_moment_mu_B": 0, "new_bonds_angstrom": {"In2–O216": 2.34, "In16–O184": 2.28, "Hf138–O215": 2.24, "Hf151–O251": 2.12, "Hf152–O181": 2.28, "Hf157–O251": 2.09, "Hf158–O251": 2.3, "Hf159–O251": 2.35, "Hf168–O228": 2.35}, "broken_bonds_angstrom": {"In2–O79": 2.69, "Hf151–O215": 3.13, "Hf157–O181": 4.51, "Hf159–O181": 3.0}}, {"eV_higher": 1.21, "net_spin_moment_mu_B": 0, "new_bonds_angstrom": {"In2–O216": 2.42, "In13–O174": 2.27, "Hf135–O251": 2.37, "Hf138–O215": 2.58, "Hf148–O251": 2.11, "Hf157–O251": 2.07, "Hf162–O172": 2.76, "Hf162–O219": 2.21}, "broken_bonds_angstrom": {"In13–O90": 2.71, "In33–O184": 2.97, "O105–Hf148": 2.99, "Hf137–O193": 3.53, "Hf157–O181": 3.14, "Hf157–O230": 3.0}}]}}], "to_add_to_HSE06's_formation_energies_eV": {"with O from amorphous HfO₂ that is in equilibrium with the element Hf": 5.2}, "agreement_of_the_functionals": {"formation_energies_of_one_sign": "3 of 3"}, "run_times": ["r²SCAN relaxation in our DFT code, 13 runs (250 to 251 atoms): 114 to 689 s each on 16 vCPUs (AMD EPYC, Intel Xeon).", "search of the defect's forms with the learned potential PET-MAD, 2 runs (251 atoms): 304 to 430 s each on 16 vCPUs (Intel Xeon).", "r²SCAN single point with a search for lower states in our DFT code (250 atoms): 163 s on 32 vCPUs (AMD EPYC).", "r²SCAN rough single points on the proposed forms in our DFT code, 6 runs (251 atoms): 179 to 338 s each on 16 vCPUs (AMD EPYC, AMD EPYC 9755, Intel Xeon).", "relaxations with a learned potential, and not DFT, 6 runs (251 atoms): 6 to 22 s each on one shared H100.", "r²SCAN single point with a search for lower states in our DFT code, 3 runs (251 atoms): 17 to 18 s each on one H100.", "r²SCAN relaxation in our DFT code, 9 runs (250 to 251 atoms): 15 to 42 s each on one H100.", "HSE06 relaxation in our DFT code (250 atoms): 29 s on one H200.", "HSE06 single point with a search for lower states in our DFT code (250 atoms): 55 s on one H200.", "HSE06 relaxation in our DFT code, 6 runs (251 to 501 atoms): 25 to 164 s each on one H100.", "HSE06 single point with a search for lower states in our DFT code, 4 runs (251 atoms): 57 to 153 s each on one H100.", "HISS single point with a search for lower states in our DFT code, 3 runs (251 atoms): 78 to 83 s each on one H100.", "HISS single point with a search for lower states in our DFT code (250 atoms): 83 s on one H200.", "TASK single point with a search for lower states in our DFT code, 3 runs (251 atoms): 17 to 30 s each on one H100.", "TASK single point with a search for lower states in our DFT code (250 atoms): 154 s on 32 vCPUs (AMD EPYC).", "HSE06 relaxation in our DFT code (500 atoms): 877 s on 60 vCPUs (Intel Xeon)."]}